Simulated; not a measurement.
{"formula": "LiLaSn2", "space_group": "Cmcm", "property": "relaxed structure and formation energy", "method": {"name": "r²SCAN", "program": "dft", "known_error": "On alloys and other crystals with few anions or none in our tests, it missed measured formation enthalpies by 0.05 eV per atom and volumes by 1.5% on average. Its competing phases and elements may have used one too. Put on one zero, their energies agreed within 0.13 meV per atom in nine of ten, but about one magnetic run in fifty ended in another state."}, "notes": ["A learned potential took the relaxation's first steps, and DFT finished it. No distortion of lower symmetry was looked for, except any that an order of spins or orbitals brings, so the crystal may be unstable against one.", "The values with spin–orbit coupling rest on a further run, with no atom moved. All the others leave it out.", "The hull is built from a list of measured and predicted phases of these elements, in the same method. Most of those were relaxed by a learned potential and then loosely by DFT, which in a few left the potential's cell as it was.", "The states at the Fermi level are averaged over about 0.1 eV.", "A label such as Sn1 counts that element's sites, in the structure's order.", "r²SCAN puts grey tin, the reference for Sn, about 0.1 eV per atom too far below white tin, the metal (against the real difference in Mehl et al., arXiv:2010.07168). So a metal's formation energy can be about 0.1 eV too high for each Sn atom, as our fit to measured intermetallics also finds, with a wide scatter. That changes its energy above the hull only where elemental Sn is a competing phase."], "values": {"formation_energy_eV_per_atom": -0.715, "energy_above_hull_meV_per_atom": 0, "cohesive_energy_eV_per_atom": 3.72, "band_gap_eV": 0.0, "states_at_fermi_level_per_eV_per_atom": 0.26, "unenhanced_sommerfeld_coefficient_mJ_per_K2_per_mol_of_atoms": 0.6, "density_g_per_cm3": 6.29, "volume_Å3_per_atom": 25.29, "magnetic_order": "none", "formation_energy_with_spin_orbit_eV_per_atom": -0.718, "band_gap_with_spin_orbit_eV": 0.0, "states_at_fermi_level_with_spin_orbit_per_eV_per_atom": 0.26, "dimensions_of_bonding": 3, "is_polar": false, "nearest_neighbours_Å": {"Li–Sn": 2.55, "La–Sn": 3.46}, "neighbours": {"Li": "5 Sn (1 at 2.55, 2 at 2.69 and 2 at 2.71 Å) and 4 La at 3.50 Å", "La": "10 Sn at 3.46 to 3.70 Å and 4 Li at 3.50 Å", "Sn1": "1 Li at 2.55 Å, 2 Sn at 2.83 Å and 6 La (4 at 3.46 and 2 at 3.70 Å)", "Sn2": "4 Li (2 at 2.69 and 2 at 2.71 Å), 4 Sn at 3.24 Å and 4 La (2 at 3.58 and 2 at 3.61 Å) [distorted cuboctahedron]"}, "lowest_mixture_of_other_formulas": [{"formula": "LiLa2Sn4", "space_group": "Pnma", "share_of_atoms": 0.632, "formation_energy_eV_per_atom": -0.733, "structure_is_by_analogy": true}, {"formula": "Li2La2Sn3", "space_group": "Cmcm", "share_of_atoms": 0.243, "formation_energy_eV_per_atom": -0.783, "structure_is_by_analogy": true}, {"formula": "Li13Sn5", "space_group": "P-3m1", "share_of_atoms": 0.125, "formation_energy_eV_per_atom": -0.439, "structure_is_from": "the Materials Project"}], "energy_above_that_mixture_meV_per_atom": -6}, "structure": {"cell": {"a": 4.615, "b": 19.304, "c": 4.542}, "sites": [["Li", "4c", 0, 0.1758, 0.25], ["La", "4c", 0, 0.3935, 0.25], ["Sn", "4c", 0, 0.0435, 0.25], ["Sn", "4c", 0, 0.7495, 0.25]], "relaxed_in": "r²SCAN", "before_relaxation": {"source": "a calculated one from the Materials Project", "space_group": "Cmcm", "cell": {"a": 4.61, "b": 19.309, "c": 4.537}, "sites": [["Li", "4c", 0, 0.176, 0.25], ["La", "4c", 0, 0.3938, 0.25], ["Sn", "4c", 0, 0.0436, 0.25], ["Sn", "4c", 0, 0.7496, 0.25]]}}, "notes_on_the_results": {"notes": ["The formation energy is relative to bcc Li, double hcp La and grey Sn.", "Another structure of this formula, one built by analogy with a form of LiLaGe₂, in space group Pnma, lies 1 meV per atom below the crystal, which counts as a tie, and its volume is about 5% larger.", "The relaxed crystal is itself among the listed phases, one from the Materials Project, and the Materials Project or the COD lists a sample in its space group.", "No moments survive from a start with parallel spins.", "Its electrons could fill whole bands, but these overlap the next by at least 0.94 eV."]}, "run_times": {"relaxation_and_ground_state": ["r²SCAN single point, 4 runs (8 atoms): from 7 s (48 k-points, spin-polarised) to 14 s (448 k-points) on 4 vCPUs (AMD EPYC), summing to 42 s.", "r²SCAN relaxation, 2 runs (8 atoms, 6 steps): 8 s (216 k-points) and 11 s (448 k-points) on 16 vCPUs (AMD EPYC).", "r²SCAN single point with band energies, 2 runs (8 atoms, 280 k-points): 9 s (bands at 194 k-points) and 18 s (bands at 619 k-points) on 16 vCPUs (AMD EPYC).", "r²SCAN single point with band energies, 2 runs (8 atoms, 280 k-points): 11 s (bands at 14 k-points) and 12 s (bands at 41 k-points) on 4 vCPUs (AMD EPYC).", "r²SCAN single point with density of states (8 atoms, 100 k-points, 800-point k-mesh for the density of states): 16 s on 4 vCPUs (AMD EPYC).", "r²SCAN+SOC single point with density of states (8 atoms, 100 k-points, 800-point k-mesh for the density of states): 22 s on 16 vCPUs (AMD EPYC).", "Together these used 24 vCPU-minutes."]}}